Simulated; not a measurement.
{"property": "core-level binding energies and their shifts (XPS)", "surface": "α-cristobalite SiO₂(101) with 4.9 single silanols per nm²", "species": "What this step leaves on the surface.", "step": "Oxidant's insertion, on α-cristobalite SiO₂(101) with 4.9 single silanols per nm²: first Zr(NEtMe)₄ binds at O–H and loses NEtMe as HNEtMe; and in this step O₃ enters a C–H bond of the grafted group's NEtMe", "equation": "O–Zr(NEtMe)₃* + O₃ → O–Zr(NEtMe)₂(NMeCHMe–OOOH)*", "notation": "A star marks what is bound to the surface. The atoms before a grafted atom count the surface's hydrogens that its ligands have taken, and it may be bonded to more. NEtMe is ethylmethylamido.", "molecules": ["Zr(NEtMe)₄, tetrakis(ethylmethylamido)zirconium (TEMAZ)", "O₃, ozone"], "structure_from": "r²SCAN+rVV10 in our DFT code relaxed it, after a search with a learned potential. Nothing here shows that the step occurs, and the product may have lower forms.", "series": ["Core levels after a step on several surfaces: first Zr(NEtMe)₄ binds at X–H and loses NEtMe as HNEtMe; and in this step O₃ enters a C–H bond of the grafted group's NEtMe, changing the surface", "Core levels after a step on α-cristobalite SiO₂(101) with 4.9 single silanols per nm²: first M(NEtMe)₄ binds at O–H and loses NEtMe as HNEtMe; and in this step O₃ enters a C–H bond of the grafted group's NEtMe, changing the central atom M", "Core levels after a step on α-cristobalite SiO₂(101) with 4.9 single silanols per nm²: first ZrL₄ binds at O–H and loses L as HL; and in this step O₃ enters a C–H bond of the grafted group's L, changing the ligand L"], "slab": "The slab was cut from the bulk crystal, with two sheets of tetrahedra. Its lowest layers are held at the bulk's places, and their cut bonds are capped with H. Its top was annealed with the learned potential PET-MAD-S 1.6, and r²SCAN+rVV10 then chose among several forms. Here its cell has 67 O, 32 Si, 39 H, Zr, 9 C and 3 N in all, on 1.63 nm², which makes 0.61 of the added species per nm².", "definition": "A binding energy is the energy that takes one electron out of that atom's core shell, with the other electrons relaxed and the nuclei held, as in the main line of an X-ray photoelectron spectrum (XPS). It counts from the clean face's vacuum level, with the substrate's own lines held where they are on the clean face, as spectra are aligned in practice. A measured spectrum counts from the sample's Fermi level, and so lies several eV lower, so it's the distances between the lines here, the substrate's included, that compare with one. A shift is this line less the other, so that a positive one is a higher binding energy. Its initial-state part is the change in the depth of the shell's Kohn–Sham level without a hole, and its final-state part is the rest, which is negative where the hole is better screened. Satellites, multiplets and vibrations are left out.", "method": "Plane-wave PAW DFT in VASP 6.6.1, in r²SCAN, HSE06 and PBEsol, all on that one structure, with a cutoff of 450 eV, real-space projectors, Gaussian smearing of 0.05 eV, the Γ point, and the Coulomb kernel cut off across the vacuum. The PAW files are O, Si_GW, H, Zr_sv, C and N_GW. Each energy is the difference of two self-consistent total energies, with and without the hole (ΔSCF). The hole is spherical and has no spin, and the rest of the core is frozen. The runs have no spin. The electron leaves the slab. Our own classical correction turns the thin slab, with a hole in every cell, into a thick solid with one hole. It treats the hole as a charge in a layered dielectric (after Komsa and Pasquarello, Phys. Rev. Lett. 110, 095505, 2013), whose permittivity is the slab's own answer to a field in r²SCAN. With a hole the bands' fillings are held, with few or no empty bands, so VASP's warnings of too few bands and of their order are expected. The energy is minimised until a step gains under 3 meV, or for at most 16 steps (twice, if those still gain over 30), in PBEsol from the ground state's orbitals, and then in each other functional from the last one's. That aims at the state which grows out of the ground state, though where the hole pulls an empty level down, electrons can drift into it. Charges are Bader's, from critic2, and count the hole's own. They're only a rough guide to a shift, since a hole makes its atom's basin swell, and the border between two atoms of one element moves easily. So a species' gain of Bader electrons overstates what the hole draws from the slab, most of all where its atom is bonded to the surface. A bond here is a distance within about 0.4 Å of the sum of two covalent radii.", "scale": "The calculation gives only differences, so each functional is made to match one measured line of each element, which no shift depends on: Zr 3d5/2 at 178.8 eV from the Fermi level in zirconium (as given by the X-Ray Data Booklet), with HSE06 made to match r²SCAN on ZrCl4 gas instead; O 1s at 539.9 eV in H2O gas (as given by Ozaki et al., 2016); N 1s at 405.52 eV in NH3 gas (as given by Jana and Herbert, 2023); C 1s at 290.84 eV in CH4 gas (as given by Wang and Chong, 2025); Si 2p3/2 at 107.1 eV in SiH4 gas (our estimate from the 107.3 eV that Ozaki et al., 2016 give for Si 2p, which we take for the doublet's centre). ", "known_errors": "Our lab check was on OH, water and small molecules on oxides, half of them on TiO₂. r²SCAN missed 14 measured shifts between two lines of one element in one sample by 0.30 eV on average, or 11% of their mean size (HSE06 by 0.31 eV and PBEsol by 0.29 eV), and by 1.1 at most, and had the right sign in 14 of the 14 of 0.2 eV or more. It missed 4 distances between lines of unlike elements by 0.34 eV on average, or 0.16% (HSE06 by 0.26 eV and PBEsol by 0.53 eV), and by 0.5 at most. That met our own marks. It had no case like this one, with such a species on this sort of substrate, so these values' errors may be larger. A transition metal's own line in a compound is less sure: r²SCAN missed 6 measured shifts of Ti, Cr, Fe and Co between gases by 0.45 eV on average, or 18% (HSE06 by 0.30 eV). The scale of Zr is set in a metallic crystal, and carries over to other materials less well. On such scales r²SCAN's binding energies of gases were off from measurements by -0.1 to +0.1 eV for Sn, -1.2 to -0.3 eV for Ti, -1.1 to -0.3 eV for Cr, +0.3 to +0.4 eV for Fe and +0.2 to +0.9 eV for Co (at most 0.3%), and no other element was tested. A distance between such a line and another element's has that error too, and shifts between like compounds should be surer. On the molecules by which we chose the PAW files, r²SCAN's shifts differed on average from those of all-electron PySCF, whose whole core relaxes, by 0.05 eV for Zr (2%; 4 molecules; 0.05 eV in the final-state part alone), 0.03 eV for O (2%; 8 molecules; 0.05 eV in the final-state part alone), 0.04 eV for N (1%; 8 molecules; 0.02 eV in the final-state part alone), 0.05 eV for C (1%; 10 molecules; 0.03 eV in the final-state part alone) and 0.18 eV for Si (7%; 6 molecules; 0.11 eV in the final-state part alone). In tests on a few insulators and semiconductors, a line moved by 0.03 eV on average and 0.16 at most with the holes twice as far apart, at the same coverage (21 holes, in PBEsol); by 0.03 eV on average and 0.10 at most with a thicker slab (9 holes, in PBEsol); by 0.01 eV on average and 0.08 at most with a finer k-mesh (15 holes, in PBEsol); by 0.03 eV on average and 0.13 at most with a cutoff of 600 eV and exact projectors (9 holes, in r²SCAN). Between our thin slabs of one compound, the distance of the substrate's own lines from each other varies by up to about 0.4 eV (0.7 in SrTiO₃). No shift of a surface species from a free molecule was checked against measurements, and such a one also has the error of the face's vacuum level. The lines are for this coverage, and include the field of the species in the other cells. In three PBEsol tests outside metals, a quarter of the coverage moved a line by 0.14 to 0.37 eV, or 14 to 27% of the species' change to the vacuum level. A line also depends on its structure: bonds 0.02 Å shorter moved one molecule's Hf 4f by 0.22 eV.", "not_calculated": "The lines of 1 further sort of atom in or beside the species.", "substrate": {"about": "Its own lines are of a hole on one atom near the clean slab's middle, which is only 4 Å under its outermost atoms, moved by their initial-state shifts to the mean of that element's atoms there.", "binding_energy_eV": {"Si 2p3/2": {"r²SCAN": 108.64, "HSE06": 108.69, "PBEsol": 108.4}, "O 1s": {"r²SCAN": 537.97, "HSE06": 537.95, "PBEsol": 537.94}}, "electronic_permittivity_in_the_slab's_middle_in_r²SCAN": 2.2, "change_of_the_vacuum_level_from_the_clean_face's_in_r²SCAN_eV": -0.37}, "lines": [{"line": "Zr 3d5/2", "atom": "Zr1", "which_is": "Zr in C9H24N3O3Zr, bonded to 3 N, and to 2 O of the surface", "atoms_like_it_with_itself": 1, "bond_lengths_ang": {"N": [2.04, 2.06, 2.15], "surface O": [2.03, 2.52]}, "height_over_the_clean_face's_outermost_heavy_atom_ang": 1.4, "binding_energy_eV": {"r²SCAN": 185.99, "HSE06": 186.02, "PBEsol": 185.67}, "shifts": [{"from": "free Zr(NEtMe)4's Zr bonded to 4 N", "eV": {"r²SCAN": 0.84, "HSE06": 0.86, "PBEsol": 0.81}, "initial-state_part_in_r²SCAN_eV": 1.25, "final-state_part_in_r²SCAN_eV": -0.41}], "in_r²SCAN": {"bader_charge_without_and_with_the_hole_e": [2.45, 2.39], "species'_gain_of_bader_electrons_with_the_hole": 0.2, "correction_for_the_hole's_images_already_included_eV": 2.26}}, {"line": "O 1s", "atom": "O2", "which_is": "O in C9H24N3O3Zr, bonded to O and C", "atoms_like_it_with_itself": 1, "bond_lengths_ang": {"O": [1.43], "C": [1.59]}, "hydrogen_bonds": ["accepted from O, 1.72 Å from the H", "accepted from O, 1.80 Å from the H"], "height_over_the_clean_face's_outermost_heavy_atom_ang": 1.5, "doubt": "Its energy was slow to settle, probably as electrons drifted into a level that the hole pulls down. So every functional's value may include some or all of that transfer, and a measured line may be split, or lie higher. ", "binding_energy_eV": {"r²SCAN": 538.42, "HSE06": 538.62, "PBEsol": 538.56}, "shifts": [{"from": "the substrate's own line", "eV": {"r²SCAN": 0.45, "HSE06": 0.67, "PBEsol": 0.62}, "initial-state_part_in_r²SCAN_eV": 1.66, "final-state_part_in_r²SCAN_eV": -1.21}, {"from": "free O3's O bonded to O", "eV": {"r²SCAN": -3.33, "HSE06": -3.14, "PBEsol": -3.21}, "initial-state_part_in_r²SCAN_eV": -0.93, "final-state_part_in_r²SCAN_eV": -2.4}], "in_r²SCAN": {"bader_charge_without_and_with_the_hole_e": [-0.53, -0.32], "species'_gain_of_bader_electrons_with_the_hole": 0.11, "correction_for_the_hole's_images_already_included_eV": 2.26}}, {"line": "N 1s", "atom": "N3", "which_is": "N in C9H24N3O3Zr, bonded to 2 C and Zr", "atoms_like_it_with_itself": 3, "bond_lengths_ang": {"C": [1.45, 1.45], "Zr": [2.06]}, "height_over_the_clean_face's_outermost_heavy_atom_ang": 2.5, "binding_energy_eV": {"r²SCAN": 402.81, "HSE06": 402.84, "PBEsol": 403.0}, "shifts": [{"from": "free Zr(NEtMe)4's N bonded to 2 C and Zr", "eV": {"r²SCAN": 0.16, "HSE06": 0.17, "PBEsol": 0.16}, "initial-state_part_in_r²SCAN_eV": 0.68, "final-state_part_in_r²SCAN_eV": -0.52}], "in_r²SCAN": {"bader_charge_without_and_with_the_hole_e": [-1.29, -1.21], "species'_gain_of_bader_electrons_with_the_hole": 0.11, "range_of_the_like_atoms'_initial-state_shifts_from_this_one_eV": [-0.26, 0.04], "correction_for_the_hole's_images_already_included_eV": 2.28}}, {"line": "C 1s", "atom": "C4", "which_is": "C in C9H24N3O3Zr, bonded to 3 H and N", "atoms_like_it_with_itself": 3, "bond_lengths_ang": {"H": [1.09, 1.1, 1.1], "N": [1.46]}, "height_over_the_clean_face's_outermost_heavy_atom_ang": 3.8, "binding_energy_eV": {"r²SCAN": 290.7, "HSE06": 290.71, "PBEsol": 290.66}, "shifts": [{"from": "free Zr(NEtMe)4's C bonded to 3 H and N (the mean of 4 such atoms, at 290.77 eV in r²SCAN, which lie from 290.72 to 290.89)", "eV": {"r²SCAN": -0.07, "HSE06": -0.09, "PBEsol": -0.08}, "initial-state_part_in_r²SCAN_eV": 0.36, "final-state_part_in_r²SCAN_eV": -0.43}], "in_r²SCAN": {"bader_charge_without_and_with_the_hole_e": [0.39, -0.75], "species'_gain_of_bader_electrons_with_the_hole": 0.09, "range_of_the_like_atoms'_initial-state_shifts_from_this_one_eV": [-0.31, 0.03], "correction_for_the_hole's_images_already_included_eV": 2.37}}, {"line": "O 1s", "atom": "O5", "which_is": "O in C9H24N3O3Zr, bonded to 2 O", "atoms_like_it_with_itself": 1, "bond_lengths_ang": {"O": [1.43, 1.43]}, "height_over_the_clean_face's_outermost_heavy_atom_ang": 2.8, "doubt": "Its energy was slow to settle, probably as electrons drifted into a level that the hole pulls down. So every functional's value may include some or all of that transfer, and a measured line may be split, or lie higher. ", "binding_energy_eV": {"r²SCAN": 540.23, "HSE06": 540.68, "PBEsol": 540.16}, "shifts": [{"from": "the substrate's own line", "eV": {"r²SCAN": 2.26, "HSE06": 2.73, "PBEsol": 2.22}, "initial-state_part_in_r²SCAN_eV": 3.19, "final-state_part_in_r²SCAN_eV": -0.93}, {"from": "free O3's O bonded to 2 O", "eV": {"r²SCAN": -7.07, "HSE06": -6.84, "PBEsol": -7.09}, "initial-state_part_in_r²SCAN_eV": -4.4, "final-state_part_in_r²SCAN_eV": -2.67}], "in_r²SCAN": {"bader_charge_without_and_with_the_hole_e": [-0.06, 0.0], "species'_gain_of_bader_electrons_with_the_hole": 0.09, "correction_for_the_hole's_images_already_included_eV": 2.28}}, {"line": "O 1s", "atom": "O6", "which_is": "O in C9H24N3O3Zr, bonded to H and O", "atoms_like_it_with_itself": 1, "bond_lengths_ang": {"H": [0.97], "O": [1.43]}, "height_over_the_clean_face's_outermost_heavy_atom_ang": 2.9, "doubt": "Its energy was slow to settle, probably as electrons drifted into a level that the hole pulls down. So every functional's value may include some or all of that transfer, and a measured line may be split, or lie higher. ", "binding_energy_eV": {"r²SCAN": 539.3, "HSE06": 539.62, "PBEsol": 539.44}, "shifts": [{"from": "the substrate's own line", "eV": {"r²SCAN": 1.33, "HSE06": 1.67, "PBEsol": 1.5}, "initial-state_part_in_r²SCAN_eV": 1.83, "final-state_part_in_r²SCAN_eV": -0.5}, {"from": "free O3's O bonded to O", "eV": {"r²SCAN": -2.45, "HSE06": -2.13, "PBEsol": -2.33}, "initial-state_part_in_r²SCAN_eV": -0.75, "final-state_part_in_r²SCAN_eV": -1.7}], "in_r²SCAN": {"bader_charge_without_and_with_the_hole_e": [-0.62, -0.45], "species'_gain_of_bader_electrons_with_the_hole": 0.09, "correction_for_the_hole's_images_already_included_eV": 2.28}}, {"line": "C 1s", "atom": "C7", "which_is": "C in C9H24N3O3Zr, bonded to H, N, C and O", "atoms_like_it_with_itself": 1, "bond_lengths_ang": {"H": [1.09], "N": [1.38], "C": [1.51], "O": [1.59]}, "height_over_the_clean_face's_outermost_heavy_atom_ang": 1.7, "binding_energy_eV": {"r²SCAN": 292.0, "HSE06": 292.24, "PBEsol": 291.92}, "shifts": [{"from": "free Zr(NEtMe)4's C bonded to 2 H, N and C", "eV": {"r²SCAN": 1.23, "HSE06": 1.42, "PBEsol": 1.12}, "initial-state_part_in_r²SCAN_eV": 2.16, "final-state_part_in_r²SCAN_eV": -0.93}], "in_r²SCAN": {"bader_charge_without_and_with_the_hole_e": [0.74, -0.37], "species'_gain_of_bader_electrons_with_the_hole": 0.08, "correction_for_the_hole's_images_already_included_eV": 2.25}}, {"line": "C 1s", "atom": "C8", "which_is": "C in C9H24N3O3Zr, bonded to 2 H, N and C", "atoms_like_it_with_itself": 2, "bond_lengths_ang": {"H": [1.1, 1.1], "N": [1.45], "C": [1.52]}, "height_over_the_clean_face's_outermost_heavy_atom_ang": 2.6, "binding_energy_eV": {"r²SCAN": 290.71, "HSE06": 290.74, "PBEsol": 290.72}, "shifts": [{"from": "free Zr(NEtMe)4's C bonded to 2 H, N and C", "eV": {"r²SCAN": -0.07, "HSE06": -0.08, "PBEsol": -0.07}, "initial-state_part_in_r²SCAN_eV": 0.46, "final-state_part_in_r²SCAN_eV": -0.53}], "in_r²SCAN": {"bader_charge_without_and_with_the_hole_e": [0.39, -0.73], "species'_gain_of_bader_electrons_with_the_hole": 0.08, "range_of_the_like_atoms'_initial-state_shifts_from_this_one_eV": [0.0, 0.12], "correction_for_the_hole's_images_already_included_eV": 2.28}}, {"line": "O 1s", "atom": "O9", "which_is": "surface O bonded to H and Si, and to Zr of the species", "atoms_like_it_with_itself": 1, "bond_lengths_ang": {"H": [0.97], "Si": [1.65], "species Zr": [2.52]}, "height_over_the_clean_face's_outermost_heavy_atom_ang": 0.0, "binding_energy_eV": {"r²SCAN": 538.84, "HSE06": 538.85, "PBEsol": 538.74}, "shifts": [{"from": "the substrate's own line", "eV": {"r²SCAN": 0.87, "HSE06": 0.9, "PBEsol": 0.8}, "initial-state_part_in_r²SCAN_eV": 0.72, "final-state_part_in_r²SCAN_eV": 0.15}], "in_r²SCAN": {"bader_charge_without_and_with_the_hole_e": [-1.48, -0.9], "correction_for_the_hole's_images_already_included_eV": 2.12}}, {"line": "O 1s", "atom": "O10", "which_is": "surface O bonded to Si, and to Zr of the species", "atoms_like_it_with_itself": 1, "bond_lengths_ang": {"Si": [1.59], "species Zr": [2.03]}, "height_over_the_clean_face's_outermost_heavy_atom_ang": -0.4, "binding_energy_eV": {"r²SCAN": 536.11, "HSE06": 536.1, "PBEsol": 536.15}, "shifts": [{"from": "the substrate's own line", "eV": {"r²SCAN": -1.86, "HSE06": -1.85, "PBEsol": -1.79}, "initial-state_part_in_r²SCAN_eV": -1.09, "final-state_part_in_r²SCAN_eV": -0.77}], "in_r²SCAN": {"bader_charge_without_and_with_the_hole_e": [-1.5, -0.86], "correction_for_the_hole's_images_already_included_eV": 2.13}}], "agreement_of_the_functionals": {"shifts_whose_sign_they_agree_on": 11, "shifts_whose_sign_they_disagree_on": 0, "other_shifts_within_0.1_eV_of_zero_in_one_or_more": 2, "their_mean_span": "0.18 eV, or 11% of the shifts' mean size"}, "clean_face's_top_atoms'_binding_energies_in_r²SCAN_eV": ["O bonded to H and Si, 0.3 Å deep: 538.52", "O bonded to 2 Si, 1.3 Å deep: 538.13", "O bonded to 2 Si, 1.9 Å deep: 538.04", "O bonded to 2 Si, 2.9 Å deep: 537.98"], "structure": {"about": "In Å, with z along the outward normal. The atoms with lines are numbered, and the rest of the species and the slab's nearest atoms follow.", "cell_ang": [[12.857, 0.0, 0.0], [-2.052, 12.692, 0.0], [0.0, 0.0, 24.0]], "atoms": ["Zr1 0.00 0.00 0.00", "O2 -3.36 1.87 0.14", "N3 0.89 -1.51 1.07", "C4 -2.07 -0.23 2.39", "O5 -3.70 2.45 1.41", "O6 -5.13 2.53 1.49", "C7 -3.07 0.31 0.26", "C8 0.46 -2.90 1.17", "O9 2.10 -0.23 -1.38", "O10 -0.90 -0.46 -1.76", "C -0.28 3.04 2.37", "C 0.72 1.94 2.03", "N 0.91 1.72 0.60", "C 1.59 2.81 -0.06", "H -1.25 2.82 1.93", "H 0.05 4.01 2.00", "H -0.40 3.12 3.46", "H 1.69 2.15 2.51", "H 0.37 1.00 2.48", "H 1.04 3.75 0.02", "H 1.70 2.61 -1.12", "H 2.60 2.96 0.36", "C -4.38 -0.32 0.69", "N -1.92 0.04 0.97", "H -4.67 0.00 1.69", "H -4.26 -1.41 0.69", "H -5.17 -0.06 -0.01", "H -2.91 0.18 -0.82", "H -5.29 3.42 1.14", "H -1.11 -0.59 2.79", "H -2.80 -1.02 2.59", "H -2.36 0.65 2.97", "C -0.64 -3.24 0.18", "C 2.05 -1.28 1.91", "H -0.94 -4.29 0.28", "H -0.29 -3.10 -0.84", "H -1.53 -2.62 0.33", "H 1.32 -3.56 0.99", "H 0.12 -3.11 2.20", "H 2.88 -1.94 1.62", "H 1.84 -1.47 2.97", "H 2.40 -0.25 1.81", "H 2.39 -1.14 -1.23", "Si -1.27 -1.12 -3.16", "Si 2.47 0.46 -2.83", "H -4.51 2.39 -1.03", "H -2.07 2.71 -0.80", "O 1.18 1.34 -3.19", "O -0.49 -2.53 -3.34", "O -0.79 -0.09 -4.34", "O 2.71 -0.69 -3.92", "O -5.01 2.82 -1.77", "O 3.76 1.43 -2.71", "O -2.84 -1.48 -3.37", "O -4.24 0.66 -3.17", "O -1.27 2.99 -1.28", "O -1.64 -4.89 -2.72", "O 2.62 -3.60 -1.72", "Si -0.60 -4.10 -3.68", "H -5.00 5.06 -1.41", "O 0.02 4.68 -2.73", "O -5.36 -1.72 -2.70", "Si -0.02 1.33 -4.29", "H 3.52 -3.64 -1.37", "O 0.88 -4.70 -3.42", "O 2.56 4.82 -3.40"]}, "run_times": ["the ground state of a slab in VASP, in PBEsol and then r²SCAN and then HSE06, with its answer to a field (151 atoms): 1,605 s on 16 vCPUs (Intel Xeon).", "a core hole of a slab in VASP, in PBEsol and then r²SCAN and then HSE06, 10 runs (151 atoms): 1,030 to 2,749 s each on 16 vCPUs (AMD EPYC, Intel Xeon)."]}